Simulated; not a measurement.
{"material": "amorphous Fe₅₁B₂₆Co₁₂P₁₁", "nominal_atomic_percent": {"B": 26.0, "Co": 12.0, "Fe": 51.0, "P": 11.0}, "how_its_cells_were_made": "The learned potential PET-OMat-S 1.0 cooled 4 melts of about 100 atoms (starting temperature 2300 to 2500 K) at 63 to 69 K/ps, with its pressure corrected to DFT's, to 45% of their starting temperature, and then to 300 K in a few ps. VASP, in r²SCAN at one k-point, with collinear spin from a ferromagnetic start, then relaxed each glass's atoms and volume at 0 K. So fast a quench leaves more disorder than a real glass has, and the composition may really crystallise or unmix.", "cell": "Number 4 of 4. One cell's values scatter about the glass's.", "atoms_in_the_cell": {"B": 27, "Co": 12, "Fe": 52, "P": 11}, "structure": {"method": "A learned potential's quench, relaxed in r²SCAN by VASP.", "cubic_cell_side_angstrom": 10.034, "positions_angstrom": {"B": [[8.87, 7.17, 9.32], [6.43, 5.04, 9.66], [4.79, 6.36, 6.32], [4.78, 9.27, 8.65], [9.46, 6.36, 5.18], [9.47, 7.44, 6.63], [5.36, 7.47, 1.37], [5.77, 9.04, 4.49], [2.18, 7.61, 9.47], [7.91, 6.0, 2.09], [2.32, 9.12, 6.24], [2.82, 8.72, 2.23], [1.06, 1.34, 1.5], [8.55, 9.38, 6.77], [5.64, 4.52, 4.1], [1.31, 10.0, 4.85], [6.6, 6.55, 6.1], [0.45, 7.57, 9.72], [9.29, 3.65, 7.03], [5.95, 8.03, 8.88], [5.22, 4.4, 8.59], [8.9, 8.76, 3.3], [0.79, 0.7, 8.66], [7.97, 5.71, 8.89], [7.66, 8.53, 9.51], [8.21, 0.02, 0.24], [9.02, 4.85, 2.61]], "Co": [[0.95, 2.7, 7.84], [7.79, 7.71, 7.63], [3.0, 7.15, 5.78], [0.96, 9.12, 3.01], [7.42, 1.65, 1.19], [1.01, 1.57, 3.53], [7.94, 3.15, 5.59], [4.93, 0.95, 4.27], [5.24, 2.55, 7.96], [2.24, 3.04, 1.8], [2.07, 1.69, 9.81], [5.98, 6.17, 8.03]], "Fe": [[0.56, 0.01, 6.81], [6.96, 0.22, 5.74], [9.22, 0.11, 4.81], [9.93, 4.91, 8.61], [4.46, 0.33, 6.8], [3.73, 6.86, 2.46], [4.64, 3.24, 2.9], [8.66, 1.5, 7.44], [0.2, 2.21, 5.67], [4.5, 1.01, 9.85], [7.44, 3.86, 8.13], [1.55, 7.25, 1.42], [9.7, 3.04, 1.99], [3.09, 0.69, 1.95], [3.81, 7.51, 8.03], [3.7, 4.91, 7.24], [0.94, 5.63, 6.52], [1.25, 7.78, 7.63], [3.28, 3.78, 9.5], [6.71, 10.0, 8.17], [4.11, 3.12, 5.47], [8.98, 8.28, 1.23], [7.95, 4.11, 0.66], [3.79, 8.5, 0.37], [7.56, 5.56, 4.27], [3.55, 5.2, 4.33], [5.51, 3.33, 0.48], [7.2, 0.08, 3.24], [4.88, 9.11, 2.58], [9.63, 6.81, 3.22], [2.65, 9.7, 8.33], [8.36, 5.54, 6.66], [9.83, 4.34, 4.51], [1.26, 5.05, 2.6], [7.9, 7.96, 5.07], [4.42, 5.99, 9.98], [0.7, 8.04, 5.2], [5.37, 6.91, 4.37], [7.0, 7.74, 2.76], [7.01, 6.79, 0.37], [1.31, 9.5, 0.49], [9.64, 5.82, 0.78], [9.44, 9.21, 8.74], [7.21, 3.53, 2.95], [2.44, 1.34, 5.86], [9.52, 1.62, 9.85], [5.93, 4.54, 6.11], [9.3, 0.47, 2.08], [5.82, 5.42, 2.17], [3.32, 9.07, 4.38], [6.21, 9.34, 0.63], [5.58, 8.32, 6.53]], "P": [[7.11, 1.95, 9.15], [2.15, 5.78, 8.53], [8.74, 2.05, 3.79], [0.79, 3.54, 0.11], [6.02, 2.16, 5.95], [5.5, 1.33, 2.08], [3.59, 4.72, 1.67], [3.18, 1.98, 7.93], [3.07, 2.05, 3.79], [1.94, 3.77, 5.72], [1.89, 6.92, 3.77]]}}, "density": {"method": "The volume that VASP's r²SCAN gave after the learned potential's quench.", "known_error": "Against 31 measured amorphous metals it was 3% high on average, and its root-mean-square error in a change was 9%.", "g_per_cm3": 6.98}}